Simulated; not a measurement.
{"formula": "K7Ta(SO4)6", "space_group": "R-3", "property": "refractive index and optical absorption", "method": {"name": "r²SCAN by independent particles, moved to HSE06's gap, without excitons, local fields, phonons or spin–orbit coupling", "program": "dft", "known_error": "In our tests on 54 crystals with direct gaps over 1.2 eV, it missed the refractive index measured below the gap by 3% on average, while Abbe numbers were about a quarter too high, and absorption near the edge was often only half the measured."}, "notes": ["The onsets share the error of HSE06's gap. In our tests on 35 oxides of early transition metals to which it gave over 4 eV, HSE06's gap was always wider than the measured one, mostly an edge of absorption, by 1.0 eV on average.", "Coordinates of k are in the reciprocal axes of the conventional cell.", "The remaining notes are on the crystal's structure and ground state.", "In a wide-gap oxide of Ti, V, Nb, Ta, Mo or W, the gap in r²SCAN is typically 0 to 15% below the measured edge of absorption, by our tests.", "With spin–orbit coupling a gap in r²SCAN is usually too narrow, so it needn't be nearer the real one than the gap without."], "caution": "Some of these results are doubtful; see the notes after them.", "structure": {"cell": {"a": 15.257, "c": 9.233}, "sites": [["K", "3a", 0, 0, 0], ["K", "18f", 0.0639, 0.2834, 0.1149], ["Ta", "3b", 0, 0, 0.5], ["S", "18f", 0.0335, 0.1914, 0.7243], ["O", "18f", -0.0109, 0.1528, 0.8671], ["O", "18f", -0.0044, 0.7385, 0.3352], ["O", "18f", 0.0153, 0.9028, 0.3779], ["O", "18f", 0.1028, 0.5784, 0.389]], "relaxed_in": "r²SCAN", "starting_structure": "a measured one from the Crystallography Open Database"}, "values": {"refractive_index_at_long_wavelengths": 1.56, "electronic_permittivity": 2.43, "refractive_index_at_589_nm": 1.57, "refractive_index_at_589_nm_by_polarisation": {"across c": 1.57, "along c": 1.58}, "birefringence_at_long_wavelengths": 0.001, "birefringence_at_589_nm": 0.002, "abbe_number": 49, "onset_of_direct_absorption_at_1_per_μm_eV": 5.33, "onset_above_band_gap_eV": 0.01, "onset_of_direct_absorption_at_10_per_μm_eV": 5.65, "direct_absorption_at_589_nm_per_μm": 0, "efficiency_of_an_ideal_solar_cell_0.5_μm_thick_by_direct_absorption_percent": 0.0}, "ground_state": {"method": "r²SCAN", "program": "dft", "energy_above_hull_meV_per_atom": 0, "magnetic_order": "none"}, "notes_on_the_results": {"notes": ["Every transition is moved up by 1.17 eV, which makes the least direct gap 5.33 eV, as in HSE06. That is also its band gap, to within 0.02 eV.", "The transition across r²SCAN's least direct gap, at the zone-boundary point k = (0.5, 0.5, 0), is weak: its Kane energy 2|p|²/m is 0.02 eV, as a mean over polarisations (0.02 across c and 0.00 along c). Several states lie at each end, and the Kane energy is summed over those at one end. No transition at that point up to 3.0 eV higher has a mean Kane energy of 1 eV.", "Some polarisation reaches 1 per μm at 5.33 eV, and at 5.62 eV all of them do, a spread of 0.29 eV. By axis, it is first reached at 5.33 eV across c and 5.60 eV along c. In between, the strongest absorption falls back to 0.00 per μm, at 5.53 eV.", "Up to 12 eV, the mean ε₂, smoothed by 0.1 eV, has 6 peaks, of which the lowest in energy and the most prominent are 2.4 at 5.8 eV, 0.73 at 8.0 eV, 0.67 at 9.0 eV and 3.2 at 10.9 eV.", "Spin–orbit coupling, which is left out, narrows the least direct gap by 0.11 eV, and may move the onsets by as much."]}, "run_times": {"this_property": ["HSE06 single point (38 atoms, 2×2×2 k-mesh): 16 s on 16 vCPUs (AMD EPYC).", "r²SCAN single point with independent-particle optics (38 atoms, 3×3×3 k-mesh, 131 empty bands, k·p interpolation between the k-points): 17 min on 4 vCPUs (AMD EPYC).", "r²SCAN single point with independent-particle optics (38 atoms, 3×3×3 k-mesh, 1 k-point for the optics, 75 empty bands): 17 s on 16 vCPUs (AMD EPYC).", "Together these used 76 vCPU-minutes."]}}